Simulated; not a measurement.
{"formula": "Sn4AsSeS2", "space_group": "P2/m", "property": "Bader charges", "method": {"name": "r²SCAN+rVV10, with Bader's analysis of the density", "program": "our DFT code", "known_error": "In our tests on over 100 crystals, our DFT code's and VASP's mean charges of an element differed by 0.01 e in the median, and by about 0.3 e at most, in perchlorates, where our DFT code's match a calculation with all the electrons."}, "notes": ["A Bader charge is not an oxidation state: in a salt it's usually smaller, and in an alloy it also counts how the atoms share the space.", "Our own script averages the atoms' charges, and gives any maximum of the density on a bond between two like atoms of a non-metal or metalloid to those atoms.", "Electrons between the atoms, as in an electride, count as an atom's unless the density has a maximum there.", "The values leave out spin–orbit coupling."], "values": {"mean_charges_e": {"Sn": 0.95, "As": -0.88, "Se": -0.9, "S": -1.01}, "mean_basin_volumes_Å3": {"Sn": 22.1, "As": 27.2, "Se": 28.3, "S": 25.8}}, "structure": {"cell": {"a": 7.087, "b": 4.097, "c": 7.141, "beta": 109.63}, "sites": [["Sn", "2m", 0.2554, 0, 0.7579], ["Sn", "2n", 0.2495, 0.5, 0.2434], ["As", "1a", 0, 0, 0], ["Se", "1f", 0, 0.5, 0.5], ["S", "1e", 0.5, 0.5, 0], ["S", "1g", 0.5, 0, 0.5]], "relaxed_in": "r²SCAN+rVV10", "starting_structure": "a calculated one from the Alexandria database"}, "ground_state": {"method": "r²SCAN+rVV10", "program": "our DFT code", "energy_above_hull_meV_per_atom": 90, "magnetic_order": "none"}, "run_times": {"this_property": ["Our DFT code, r²SCAN+rVV10 single point with Bader charges (8 atoms, 432 k-points): 14 s on 16 vCPUs (AMD EPYC)."]}}